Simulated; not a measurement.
{"material": "amorphous Zn₅₂In₂₆Sn₁₅Si₇ oxide", "family": "amorphous oxide semiconductors", "design": {"base": "Zn", "second": "Si", "second_percent": 7, "third": "In", "third_percent": 26, "fourth": "Sn", "fourth_percent": 15}, "nominal_atomic_percent": {"In": 11.06, "O": 57.45, "Si": 2.98, "Sn": 6.38, "Zn": 22.13}, "method": "One cell of this glass, which learned potentials quenched from the melt and DFT then relaxed. One cell's values scatter about the glass's. Springs kept the hot anions from pairing. So fast a quench leaves more disorder than a real glass has, and the composition may really crystallise or unmix. VASP then calculated the cells in r²SCAN+rVV10 at one k-point, without spin. A cell counts as relaxed if no force is over 0.15 eV/Å. A learned potential proposes how the ions follow a strain or a field, and directions in which it slides are pinned. That can leave one cell's modulus a fifth too high. The moduli are Voigt's averages, an upper bound. Neighbours are counted within 1.32 times the cation's usual distance to its three nearest anions, and their means are over the cations. The mean bond length averages each kind of bond's median. The formation energy is from the elements' crystals and molecules, whose runs had their own cutoff and k-meshes, with no correction. The electrons' responses are plain r²SCAN's. ε∞ is from our DFT code, by perturbation theory on a 3×3×3 mesh, with the cells as VASP had relaxed them. The ions' part of κ is VASP's, with Born charges from a finite field at one k-point. The spectrum is VASP's, of independent electrons on a 3×3×3 mesh, with the empty bands raised by HSE06's shift. Tauc's line is fitted where α is 30,000 to 200,000 per cm, and no gap is given where it ends well below the cells' lowest transitions. The index is at 633 nm, from our DFT code's ε∞, with that spectrum's dispersion.", "check_against_measurements": {"summary": "Against measurements on dense films and bulk glasses of oxides and oxynitrides, this method's mean error, and its root-mean-square error in a change, were: density 1% low and 5% (45 cases); Young's modulus 18% low and 21% (29 cases); index 1% high and 3% (34 cases); dielectric constant κ 3% low and 37% (76 cases); Tauc gap 13% low and 23% (31 cases, and 1 with no value). Over amorphous materials of all sorts, they were 1% high and 2% for 50 bond lengths, and 1% high and 13% for 53 coordination numbers. No formation energy or thermal conductivity was compared. Those cases had ε∞ from VASP's finite field at one k-point, so the index and κ with our DFT code's ε∞ haven't been compared with measurements.", "properties": {"density": {"bar": "met", "least_change_taken_as_resolved": "12%"}, "Young's modulus": {"bar": "missed, with an error in a change of 21% (23% among films), against a bar of 11% and 64% for predicting no change", "least_change_taken_as_resolved": "26%"}, "refractive index": {"bar": "missed, with an error in a change of 4.1% among films, against a bar of 3.5% and 19% for predicting no change", "least_change_taken_as_resolved": "7%"}, "dielectric constant κ": {"bar": "missed, with an error in a change of 37% (45% among films), against a bar of 15% and 90% for predicting no change", "least_change_taken_as_resolved": "57%"}, "mean bond length": {"bar": "missed, with an error in a change of 2.7% among films, against a bar of 2% and 22% for predicting no change", "least_change_taken_as_resolved": "4%"}, "mean coordination number": {"bar": "missed, with an error in a change of 13% (15% among films), against a bar of 10% and 69% for predicting no change", "least_change_taken_as_resolved": "17%"}}}, "atoms_in_the_cell": {"In": 12, "O": 58, "Si": 3, "Sn": 6, "Zn": 22}, "density_g_per_cm3": 5.834, "youngs_modulus_gpa": 97.194, "mean_coordination": 4.814, "mean_bond_length_angstrom": 2.033, "formation_energy_ev_per_atom": -1.776, "static_dielectric_constant": 12.728, "refractive_index": 2.067, "bulk_modulus_gpa": 92.694, "shear_modulus_gpa": 36.67, "electronic_dielectric_constant": 4.05, "hse06_gap_between_levels_at_gamma_ev": 2.427, "failures": [], "structure_from_the_learned_potential": {"cubic_cell_side_angstrom": 10.925, "positions_angstrom": {"In": [[6.947, 7.242, 4.596], [0.998, 3.475, 3.776], [3.482, 3.337, 6.652], [10.444, 0.05, 8.935], [0.049, 7.505, 10.02], [3.429, 5.888, 9.261], [9.137, 1.629, 3.659], [8.353, 4.951, 10.205], [4.122, 4.464, 3.343], [2.96, 7.736, 4.78], [3.268, 2.97, 0.446], [4.407, 10.872, 2.268]], "O": [[3.582, 10.346, 9.285], [6.096, 10.044, 6.336], [1.273, 6.337, 8.871], [8.998, 7.318, 9.322], [10.245, 5.288, 0.023], [0.032, 8.296, 3.534], [6.858, 6.94, 6.844], [3.683, 2.51, 9.357], [5.004, 0.285, 4.228], [3.198, 9.09, 3.19], [4.348, 6.983, 0.235], [1.953, 0.85, 4.229], [8.737, 7.811, 2.041], [0.922, 7.226, 1.024], [6.2, 9.147, 8.784], [9.297, 9.701, 7.726], [2.784, 3.85, 4.819], [0.082, 5.395, 3.272], [9.178, 1.717, 7.756], [1.023, 1.182, 9.995], [1.271, 7.013, 5.624], [8.079, 3.547, 5.633], [0.998, 0.285, 7.373], [8.311, 5.651, 4.043], [2.378, 4.74, 10.683], [10.66, 2.648, 5.347], [7.419, 3.103, 10.595], [6.114, 7.323, 2.622], [5.424, 5.127, 9.438], [0.703, 3.582, 8.015], [7.301, 6.081, 0.685], [7.721, 3.123, 3.062], [10.185, 5.562, 6.444], [2.934, 1.071, 1.256], [0.885, 10.214, 1.327], [1.013, 9.33, 9.49], [6.078, 0.779, 1.345], [5.945, 4.706, 4.396], [8.921, 7.969, 5.087], [5.028, 3.818, 1.484], [6.728, 8.772, 0.499], [8.867, 10.862, 2.355], [10.798, 2.217, 2.587], [2.376, 3.824, 2.196], [5.509, 3.655, 6.923], [7.093, 9.469, 3.976], [3.994, 7.79, 8.553], [3.451, 1.324, 6.925], [3.291, 5.307, 7.228], [9.876, 10.863, 4.837], [7.422, 0.942, 5.2], [3.801, 9.493, 0.755], [6.339, 1.573, 8.347], [4.893, 7.229, 5.433], [3.353, 9.292, 6.333], [8.609, 10.838, 10.146], [3.215, 6.344, 3.042], [8.545, 4.55, 8.211]], "Si": [[6.386, 10.63, 4.87], [7.235, 7.522, 1.443], [7.52, 4.244, 4.251]], "Sn": [[4.884, 8.719, 10.194], [9.235, 9.346, 3.574], [10.417, 6.648, 4.721], [5.237, 8.438, 7.086], [2.148, 10.612, 10.774], [9.795, 3.526, 6.965]], "Zn": [[1.146, 0.803, 2.465], [3.331, 0.138, 5.358], [5.649, 3.329, 8.983], [1.33, 5.733, 7.049], [0.67, 4.559, 9.722], [6.847, 2.298, 6.581], [1.955, 5.65, 1.551], [8.103, 9.101, 9.101], [4.581, 0.86, 8.494], [5.492, 5.371, 0.413], [7.636, 10.646, 0.893], [10.155, 6.304, 1.74], [2.195, 9.653, 7.854], [8.785, 0.061, 6.492], [5.486, 5.504, 6.579], [1.823, 1.89, 8.351], [4.21, 7.728, 2.077], [1.442, 8.669, 2.273], [0.595, 0.779, 5.575], [6.649, 2.627, 1.416], [8.638, 6.458, 7.557], [7.944, 1.598, 9.432]]}}, "structure_relaxed_by_dft": {"cubic_cell_side_angstrom": 10.893, "positions_angstrom": {"In": [[6.924, 7.228, 4.585], [1.002, 3.446, 3.772], [3.464, 3.346, 6.657], [10.413, 0.037, 8.906], [0.038, 7.468, 9.998], [3.432, 5.874, 9.252], [9.104, 1.637, 3.653], [8.303, 4.961, 10.151], [4.103, 4.469, 3.349], [2.939, 7.727, 4.771], [3.264, 2.956, 0.45], [4.377, 10.837, 2.269]], "O": [[3.566, 10.322, 9.256], [6.095, 10.017, 6.313], [1.274, 6.311, 8.86], [8.95, 7.259, 9.317], [10.2, 5.228, 0.025], [0.055, 8.296, 3.551], [6.833, 6.928, 6.833], [3.708, 2.519, 9.332], [4.987, 0.311, 4.219], [3.191, 9.092, 3.194], [4.336, 6.955, 0.228], [1.948, 0.893, 4.198], [8.724, 7.799, 2.033], [0.898, 7.191, 1.025], [6.176, 9.136, 8.756], [9.281, 9.633, 7.7], [2.763, 3.879, 4.834], [0.102, 5.376, 3.274], [9.17, 1.695, 7.735], [1.018, 1.187, 9.961], [1.264, 7.023, 5.642], [8.067, 3.544, 5.601], [0.989, 0.244, 7.346], [8.297, 5.65, 4.003], [2.381, 4.722, 10.662], [10.631, 2.63, 5.328], [7.386, 3.096, 10.546], [6.091, 7.31, 2.615], [5.455, 5.14, 9.405], [0.733, 3.571, 7.966], [7.29, 6.051, 0.708], [7.687, 3.118, 3.04], [10.151, 5.544, 6.421], [2.911, 1.064, 1.251], [0.856, 10.171, 1.312], [1.006, 9.288, 9.47], [6.038, 0.767, 1.325], [5.928, 4.719, 4.387], [8.895, 7.953, 5.081], [5.011, 3.803, 1.498], [6.711, 8.741, 0.485], [8.841, 10.842, 2.344], [10.746, 2.228, 2.556], [2.375, 3.796, 2.204], [5.493, 3.637, 6.901], [7.07, 9.448, 3.946], [3.97, 7.779, 8.528], [3.417, 1.334, 6.913], [3.317, 5.323, 7.216], [9.845, 10.831, 4.827], [7.409, 0.952, 5.168], [3.784, 9.458, 0.753], [6.335, 1.547, 8.305], [4.876, 7.219, 5.403], [3.349, 9.274, 6.31], [8.596, 10.794, 10.115], [3.188, 6.342, 3.038], [8.519, 4.521, 8.175]], "Si": [[6.37, 10.609, 4.845], [7.221, 7.502, 1.443], [7.5, 4.246, 4.225]], "Sn": [[4.868, 8.695, 10.163], [9.218, 9.324, 3.561], [10.398, 6.64, 4.711], [5.22, 8.417, 7.062], [2.134, 10.578, 10.74], [9.773, 3.512, 6.939]], "Zn": [[1.115, 0.801, 2.436], [3.31, 0.15, 5.341], [5.665, 3.322, 8.966], [1.325, 5.712, 7.041], [0.674, 4.517, 9.703], [6.821, 2.292, 6.541], [1.932, 5.624, 1.557], [8.073, 9.058, 9.08], [4.58, 0.854, 8.468], [5.478, 5.345, 0.428], [7.613, 10.612, 0.889], [10.098, 6.233, 1.737], [2.182, 9.585, 7.828], [8.75, 0.044, 6.485], [5.46, 5.492, 6.561], [1.828, 1.854, 8.309], [4.198, 7.711, 2.073], [1.443, 8.63, 2.258], [0.596, 0.761, 5.558], [6.629, 2.615, 1.401], [8.614, 6.441, 7.52], [7.93, 1.592, 9.401]]}}, "run_times": ["r²SCAN response to a field in our DFT code, 4 runs (99 to 103 atoms): 28 to 44 s each on one H100."]}